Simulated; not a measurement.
{"formula": "PbRuF6", "space_group": "P-1", "property": "band gap", "method": {"name": "HSE06, without phonons or spin–orbit coupling", "program": "dft", "known_error": "In our one test on a magnet of a 4d or 5d metal HSE06's gap was about 2 eV wider than the measured one, and in 44 magnetic insulators of 3d metals it missed by 0.7 eV on average."}, "notes": ["The least direct gap is taken within one spin.", "Spin–orbit coupling, which is left out, may change this gap.", "Coordinates of k are in the reciprocal axes of the conventional cell.", "The remaining notes are on the crystal's structure and ground state.", "The magnetic orders were compared without spin–orbit coupling, which is strong on Ru, and can change which is lowest.", "r²SCAN can choose the wrong magnetic order, or give one to a crystal that really has none."], "caution": "The crystal's structure or ground state is in some doubt; see the notes after the results.", "values": {"band_gap_eV": 2.19, "gap_type": "indirect", "valence_top_at": "zone-boundary point k = (0.5, 0, 0)", "conduction_bottom_at": "zone-boundary point k = (0.5, −0.5, 0)", "least_direct_gap_eV": 2.3, "least_direct_gap_at": "zone-boundary point k = (0.5, 0, 0)", "band_gap_with_spin_orbit_eV": null}, "structure": {"cell": {"a": 4.724, "b": 5.551, "c": 5.619, "alpha": 96.33, "beta": 107.49, "gamma": 113.81}, "sites": [["Pb", "1a", 0, 0, 0], ["Ru", "1g", 0, 0.5, 0.5], ["F", "2i", 0.115, 0.2646, 0.6845], ["F", "2i", 0.2296, 0.4725, 0.2756], ["F", "2i", 0.3765, 0.8268, 0.7585]], "relaxed_in": "r²SCAN", "starting_structure": "a calculated one, made by putting other elements into a structure from the Materials Project or the Crystallography Open Database and relaxing it with the learned potential PET-OMat"}, "ground_state": {"method": "r²SCAN", "program": "dft", "energy_above_hull_meV_per_atom": 14, "band_gap_eV": 0.49, "band_gap_with_spin_orbit_eV": 0.47, "magnetic_order": "ferromagnetic", "kind_of_order_is_decided_in_this_method": false}, "notes_on_the_results": {"notes": ["Both edges belong to the minority spin.", "HSE06 with spin–orbit coupling isn't set up here for magnets. The change that the coupling makes in r²SCAN would leave a gap of 2.16 eV, but what it does to this partly filled shell there needn't hold in HSE06.", "The remaining notes are on the crystal's structure and ground state.", "The crystal's relaxation began in space group R-3 with 8 atoms in the primitive cell, and didn't keep that symmetry.", "The crystal lies 14 meV per atom above another structure of this formula, one from Alexandria in space group C2.", "The magnetic order is undecided, since the lowest states are too close to rank with confidence."]}, "run_times": {"this_property": ["HSE06 single point with band energies (8 atoms, 72 k-points, bands at 4 k-points, spin-polarised): 27 s on 16 vCPUs (AMD EPYC)."]}}